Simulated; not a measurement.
{"formula": "Ni3PtO6", "space_group": "P2_1/c", "property": "electric field gradients and quadrupole couplings", "method": {"name": "r²SCAN+U (U = 2.4 eV on Ni)", "program": "our DFT code", "known_error": "In our tests on 74 crystals, none a known magnet or with a U, 83 quadrupole couplings lay typically 10% from the measured ones, but small ones can be far off, and in four salts with nearly degenerate d orbitals Fe's Mössbauer splittings were mostly 1.6 to 3 times too large."}, "notes": ["The gradients are for atoms at rest. Vzz is the tensor's principal value of largest size. A coupling is the size of eQVzz/h, for the isotope's tabulated quadrupole moment Q (Stone, IAEA, INDC(NDS)-0833, 2021). A site's number counts its element's sites in the structure's order.", "Spin–orbit coupling is left out, which can move the gradients at and beside Pt. In our tests it moved some heavy elements' by next to nothing, and Bi's in Bi₂Se₃ by over half.", "The gradients are those of the magnetic state, whose order, uneven filling of the orbitals or slight distortion can give a site a gradient or an asymmetry that the structure's symmetry forbids. Where it makes a site's atoms differ, the largest is given. An NQR line leaves out the hyperfine field of that order, which would split it.", "The remaining notes are on the crystal's structure and ground state.", "r²SCAN+U can choose the wrong magnetic order, or give one to a crystal that really has none."], "caution": "Some of these results are doubtful; see the notes after them.", "structure": {"cell": {"a": 5.085, "b": 5.113, "c": 9.105, "beta": 123.36}, "sites": [["Ni", "2a", 0, 0, 0], ["Ni", "4e", 0.2009, 0.0566, 0.7032], ["Pt", "2d", 0.5, 0, 0.5], ["O", "4e", 0.1253, 0.1771, 0.4627], ["O", "4e", 0.1968, 0.6962, 0.39], ["O", "4e", 0.4151, 0.1029, 0.2687]], "relaxed_in": "r²SCAN+U (U = 2.4 eV on Ni)", "starting_structure": "a calculated one from the Alexandria database"}, "values": {"sites": {"Ni1": {"Vzz_1e21_V_per_m2": -6.72, "asymmetry": 0.8, "isotope": "61Ni", "quadrupole_coupling_size_MHz": 26.3, "highest_NQR_line_MHz": 14.5}, "Ni2": {"Vzz_1e21_V_per_m2": -3.14, "asymmetry": 0.88, "isotope": "61Ni", "quadrupole_coupling_size_MHz": 12.3, "highest_NQR_line_MHz": 6.9}, "Pt": {"Vzz_1e21_V_per_m2": null}, "O1": {"Vzz_1e21_V_per_m2": 8.34, "asymmetry": 0.75, "Vzz_axis": "towards a neighbouring Pt", "isotope": "17O", "quadrupole_coupling_size_MHz": 5.16, "highest_NQR_line_MHz": 1.42}, "O2": {"Vzz_1e21_V_per_m2": 8.23, "asymmetry": 0.58, "Vzz_axis": "towards a neighbouring Pt", "isotope": "17O", "quadrupole_coupling_size_MHz": 5.09, "highest_NQR_line_MHz": 1.44}, "O3": {"Vzz_1e21_V_per_m2": -8.36, "asymmetry": 0.53, "Vzz_axis": "at 79° to its shortest bond (to Ni)", "isotope": "17O", "quadrupole_coupling_size_MHz": 5.17, "highest_NQR_line_MHz": 1.48}}}, "ground_state": {"method": "r²SCAN+U", "program": "our DFT code", "energy_above_hull_meV_per_atom": 102, "magnetic_order": "ferromagnetic"}, "notes_on_the_results": {"notes": ["In 10²¹ V/m², Vzz comes out as +7.44 (asymmetry 0.87) at Pt. That isn't given as a value, since it's what is left of large parts that cancel, on which our codes have disagreed.", "By Löwdin's projections, O1's p orbital along the axis of Vzz holds 1.55 electrons, and the two across it 1.74 each on average; O2's p orbital along the axis of Vzz holds 1.53 electrons, and the two across it 1.74 each on average; O3's p orbital along the axis of Vzz holds 1.80 electrons, and the two across it 1.60 each on average. These counts move charge from anions to cations, so they compare only between sites with like neighbours, and to about 0.03 electron. In our tests such counts followed large changes of a gradient, but not always those of about 10%.", "The gradient at Ni1 and Ni2 is less sure than the known error says. In our repeats of gradients over 0.3 × 10²¹ V/m² that passed our other checks, our DFT code's and VASP's sizes differed by over a quarter at 17 of 48 sites of Ni and 12 of 44 of Ir, against 4% of all others.", "At Ni1 and Ni2, a coarser mesh of k-points may change the gradient by up to a quarter, or by 0.04 × 10²¹ V/m² where it is small.", "Where the asymmetry is near 1, Vzz's sign and axis say little.", "The remaining notes are on the crystal's structure and ground state.", "Another structure of this formula, one from Alexandria in space group R3, lies 85 meV per atom below the crystal.", "The electrons with a U may settle in several states, and this is the lowest that a search found in this cell.", "The crystal comes out as a metal with its U, which suits insulators: a U favours moments, and an order of charges or orbitals that would open a gap can be missed."]}, "run_times": {"this_property": ["Our DFT code, r²SCAN+U single point with electric field gradients, 2 runs (20 atoms, spin-polarised): 1.7 min (480 k-points) and 3.3 min (972 k-points) on 16 vCPUs (Intel Xeon).", "Our DFT code, r²SCAN+U single point (20 atoms, 480 k-points, spin-polarised): 78 s on 16 vCPUs (AMD EPYC).", "Together these used 1.7 vCPU-hours."]}}